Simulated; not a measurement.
{"formula": "Zn3TeO6", "space_group": "R3", "property": "effective masses", "method": {"name": "r²SCAN without spin–orbit coupling or phonons, as the bare bands' conductivity masses, averaged over each edge's carriers at 300 K", "program": "The DFT code and BoltzTraP2 26.3.1", "known_error": "We have no test on bands as narrow as its holes', whose masses depend strongly on the functional, and whose real carriers often hop as small polarons, while in our tests the electrons' masses of 12 semiconductors were 8% off HSE06's."}, "notes": ["A carrier's mass is the harmonic mean over directions.", "The distance to the next band is the least at one k-point, among the states within 0.1 eV of the edge.", "Coordinates of k are in the reciprocal axes of the conventional cell.", "The remaining notes are on the crystal's structure and ground state.", "The gap of an oxide of Zn, Cd, In or tetravalent Sn in r²SCAN is often half the real one."], "caution": "The crystal's structure or ground state is in some doubt; see the notes after the results.", "structure": {"cell": {"a": 5.19, "c": 13.794}, "sites": [["Zn", "3a", 0, 0, 0], ["Zn", "3a", 0, 0, 0.2201], ["Zn", "3a", 0, 0, 0.4919], ["Te", "3a", 0, 0, 0.7068], ["O", "9b", 0.0321, 0.6994, 0.7786], ["O", "9b", 0.0452, 0.3708, 0.2844]], "relaxed_in": "r²SCAN", "starting_structure": "a calculated one from the Open Quantum Materials Database"}, "values": {"electron_mass_mₑ": 0.27, "electron_masses_by_direction_mₑ": {"in the ab plane": 0.27, "along c": 0.26}, "electron_density_of_states_mass_mₑ": 0.26, "effective_density_of_conduction_states_at_300_K_per_cm3": 3.4e+18, "conduction_bottom_at": "Γ", "distance_to_the_next_conduction_band_eV": 4.31, "hole_mass_mₑ": 3.5, "hole_masses_by_direction_mₑ": {"in the ab plane": 2.8, "along c": 6.9}, "hole_density_of_states_mass_mₑ": 6.6, "effective_density_of_valence_states_at_300_K_per_cm3": 4.3e+20, "valence_top_at": "near k = (0, 0, 0.7)", "distance_to_the_next_valence_band_eV": 0.0}, "ground_state": {"method": "r²SCAN", "program": "dft", "energy_above_hull_meV_per_atom": 30, "magnetic_order": "none"}, "notes_on_the_results": {"notes": ["The remaining notes are on the crystal's structure and ground state.", "The crystal lies 30 meV per atom above another structure of this formula, one built by analogy with a form of Zn₂CoTeO₆, in space group C2/c.", "Another structure of this formula, a measured one (COD 2211529) in space group C2/c, lies 23 meV per atom below the crystal."]}, "run_times": {"this_property": ["r²SCAN single point with band energies, 2 runs (10 atoms, 98 k-points): 13 s (bands at 1 k-point) and 20 s (bands at 78 k-points) on 4 vCPUs (Intel Xeon).", "r²SCAN single point with band energies, 4 runs (10 atoms, 98 k-points): from 6 s (bands at 283 k-points) to 10 s (bands at 320 k-points) on 16 vCPUs (AMD EPYC), summing to 29 s.", "BoltzTraP2, band interpolation and Boltzmann transport (10 atoms, 4 bands, 595 irreducible k-points): 8 s on 4 vCPUs (AMD EPYC).", "Together these used 10 vCPU-minutes."]}}